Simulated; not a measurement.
{"formula": "BaSiO3", "space_group": "P2_12_12_1", "property": "point defect", "of": {"defect": "K on Ba's site"}, "method": {"name": "HSE06 supercell at one k-point, with the atoms relaxed from where r²SCAN left them after a search in PBEsol, and corrected for its size, with r²SCAN's changes of energy in a larger supercell of 160 atoms", "program": "VASP 6.6.1, with our DFT code for the band gap and the permittivities, and pydefect 0.10.1 for the correction", "known_error": "Only two deep acceptors' levels were checked, which were 0.06 and 0.13 eV deeper than measured; it binds localised holes less deeply than our study in r²SCAN, by up to 2 eV in the widest gaps; those tests had no larger supercell and no relaxation in the hybrid."}, "notes": ["Charges from +1 to −1 were calculated, in a supercell of 80 atoms whose images lie 10.8 Å apart. There, at one mean-value k-point, away from Γ, VASP relaxed 25 defect structures with PBEsol, and then, with r²SCAN, the best at each charge that the defect held. A relaxation stops, often at its first step in the second functional, once it is predicted to gain under 4 meV more in the first or 8 meV in the second, and that gain is counted. One that runs out of steps may have up to 50 meV left. The size correction (after Kumagai and Oba) uses a static permittivity of 10.3 to 16.2 by axis.", "This K has no valence electron left to give once the defect's charge is −1, so at +1 the further holes are on the host's atoms. Only the nearest neighbours are listed, so longer bonds may be left out.", "The remaining notes are on the crystal's structure and ground state.", "A real form can lie above another if it is made at high pressure or temperature. DFT can also misrank two forms, as r²SCAN puts rutile above anatase, and hcp Co above bcc.", "The gap in r²SCAN is typically 20 to 30% too narrow, by our tests."], "caution": "Some of these results are doubtful; see the notes after them.", "structure": {"cell": {"a": 4.589, "b": 5.618, "c": 12.475}, "sites": [["Ba", "4a", 0.229, 0.1867, 0.1426], ["Si", "4a", 0.1759, 0.8004, 0.9266], ["O", "4a", 0.1771, 0.2794, 0.5434], ["O", "4a", 0.2408, 0.0762, 0.904], ["O", "4a", 0.2436, 0.6141, 0.8329]], "relaxed_in": "r²SCAN", "starting_structure": "a calculated one from the Materials Project"}, "values": {"host_band_gap_eV": 6.39, "stable_charges": null, "transition_levels": [{"charges": "+1/0", "above_valence_band_eV": null, "below_conduction_band_eV": null}, {"charges": "0/-1", "above_valence_band_eV": null, "below_conduction_band_eV": null}]}, "ground_state": {"method": "r²SCAN", "program": "our DFT code", "energy_above_hull_meV_per_atom": 15, "magnetic_order": "none"}, "notes_on_the_results": {"notes": ["VASP then relaxed the perfect cell and four of the defect's structures in HSE06, on the same lattice. The perfect cell's atoms moved by up to 0.02 Å, which gained 0.02 eV, and the defect's structures were given the same moves beforehand. The valence-band top is the perfect cell's highest level, moved by r²SCAN's step from its k-point to the true top. The gap of 6.39 eV is HSE06's by our DFT code on r²SCAN's structure, plus the 0.01 eV by which relaxing widened it at the cell's k-point.", "With r²SCAN, VASP also relaxed the states that are stable or nearly so in a larger supercell, of 160 atoms whose images lie 14.5 Å apart, and corrected them likewise. That changed their energies by +0.04 eV at 0 and +0.04 eV at −1. HSE06 wasn't run in that cell, and its energies at those charges are given the same changes.", "As the Fermi level rises through the gap, the defect's charge seems to go from +1 to 0, then −1. (+1/0) isn't settled: at a charge of 0, the study in r²SCAN, with self-interaction taken out, traps its hole, and the hybrid binds it less than that study does, and by under 0.6 eV if at all, starting from a structure from that study. The charge of +1 may not be stable at all, since the state at a charge of 0 may lie lower. (0/−1) isn't settled: at a charge of 0, the study in r²SCAN, with self-interaction taken out, traps its hole, and the hybrid binds it less than that study does, and by under 0.6 eV if at all, starting from a structure from that study. Whatever that state's energy, the charges +1 and −1 cross 0.48 eV above the valence-band top and 5.91 eV below the conduction-band bottom, so the acceptor level is at least that deep.", "Counting from the valence-band top, the study from r²SCAN's energies, in HSE06's gap of 6.38 eV on r²SCAN's structure, has (0/−1) at 1.45 eV. That study's energy at a charge of 0 isn't plain r²SCAN's, whose self-interaction tends to spread a carrier. The trapped hole's energy is taken from its orbital, as calculated in the same structure without that carrier.", "At a charge of −1, it has 6 O at 2.67 to 3.12 Å, where Ba had 7 O at 2.61 to 3.03 Å (of which 1 O is now 3.46 Å away). At a charge of +1, it has 6 O at 2.61 to 2.90 Å, where Ba had 7 O at 2.61 to 3.03 Å (of which 2 O are now 3.32 to 3.93 Å away), and lies 0.6 Å off the site, and 2 O atoms have moved 1.4 to 1.5 Å off their sites, and two O have formed a bond of 1.46 Å.", "At a charge of 0 the run of a structure that isn't among the stable ones in r²SCAN didn't finish soundly, and is left out.", "The defect's own relaxation in HSE06 gained 0.08 eV at +1 and 0.03 eV at −1. With self-interaction taken out, the study in r²SCAN traps a hole 1.45 eV from the valence-band top, at a charge of 0. Methods can differ by half an eV or more on such a carrier, even on one structure.", "At a charge of +1 at least one starting structure didn't settle, or rearranged the whole cell, and is left out.", "These further numbers aren't settled. A state at a charge of 0 isn't counted, since a carrier is bound less than in r²SCAN with its self-interaction taken out. If it is counted, then by HSE06's own states, at +1, 0 and −1, (+1/0) lies 0.37 eV above the valence-band top, and (0/−1) lies 0.59 eV above the valence-band top.", "No starting structure put a second hole into the first one's distortion, so a state with two may lie lower than any here, which would deepen its level or add one.", "HSE06 often makes so wide a gap too narrow, by a few tenths of an eV or, in the widest, by over 2 eV, so levels may lie further from one edge or both than is given, and one just inside the true gap may be missed.", "The remaining notes are on the crystal's structure and ground state.", "The crystal lies 15 meV per atom above another structure of this formula, one from the Materials Project in space group C2/c."]}, "run_times": {"this_property": ["Our DFT code, r²SCAN single point (20 atoms, 32 k-points): 8 s on 4 vCPUs (AMD EPYC 9R45).", "Our DFT code, HSE06 single point with band energies (20 atoms, 18 k-points, bands at 7 k-points): 71 s on 16 vCPUs (AMD EPYC 9R45).", "Our DFT code, r²SCAN single point with band energies (20 atoms, 64 k-points, bands at 4 k-points): 16 s on 4 vCPUs (Intel Xeon 6975P-C).", "Our DFT code, r²SCAN DFPT Γ-point phonons, permittivity and Born charges with their ground state (20 atoms, 32 k-points, further k-points of its own for the field's response): 47 s on 16 vCPUs (AMD EPYC).", "pydefect, finite-size charge corrections, 43 runs: 2 to 3 s each on 4 vCPUs (Intel Xeon), summing to 89 s.", "Its runs, timed or not, include those on the perfect crystal, and the semilocal search for the defect's structures."]}}